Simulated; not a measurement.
{"formula": "Co2Pd2AsP", "space_group": "P4mm", "property": "plasma frequency and Fermi velocity", "method": {"name": "r²SCAN", "program": "The DFT code and BoltzTraP2 26.3.1", "known_error": "In our tests on 28 metals, its plasma frequencies missed the measured ones by 13% in the median and were mostly too high, most of all in the magnets Fe and FeSn, at 1.7 and 2.6 times the measured."}, "notes": ["BoltzTraP2 interpolated the bands from 1520 irreducible k-points. The sums over the Fermi surface are at 300 K, without spin–orbit coupling. The plasma frequency is Drude's, unscreened. All electrons are taken to have one mean free path λ, which isn't calculated. Correlations that make electrons heavier are left out."], "structure": {"cell": {"a": 3.626, "c": 5.969}, "sites": [["Co", "2c", 0.5, 0, 0], ["Pd", "1a", 0, 0, 0.3504], ["Pd", "1b", 0.5, 0.5, 0.5936], ["As", "1a", 0, 0, 0.7593], ["P", "1b", 0.5, 0.5, 0.2055]], "relaxed_in": "r²SCAN", "starting_structure": "a calculated one from the Open Quantum Materials Database"}, "values": {"plasma_frequency_eV": 2.53, "rms_fermi_velocity_1e5_m_per_s": 3.92, "resistivity_times_mean_free_path_1e-16_ohm_m2": 33.6, "lowest_plasma_frequency_eV": 2.47, "highest_plasma_frequency_eV": 2.57, "resistivity_times_mean_free_path_along_best_axis_1e-16_ohm_m2": 31.8, "resistivity_times_mean_free_path_along_worst_axis_1e-16_ohm_m2": 37.8}, "ground_state": {"method": "r²SCAN", "program": "dft", "energy_above_hull_meV_per_atom": 0, "magnetic_order": "none"}, "notes_on_the_results": {"notes": ["The plasma frequency is 2.57 eV in the ab plane and 2.47 along c, with a root mean square of 2.53. On their own k-mesh, these sums have 0.21 states per eV and atom at the Fermi level.", "The resistivity times λ is 31.8 × 10⁻¹⁶ Ω m² in the ab plane and 37.8 along c, with a harmonic mean of 33.6."]}, "run_times": {"this_property": ["r²SCAN single point with band energies, 5 runs (6 atoms, 576 k-points): from 25 s (bands at 105 k-points) to 36 s (bands at 320 k-points) on 4 vCPUs (AMD EPYC), summing to 2.6 min.", "r²SCAN single point with band energies, 2 runs (6 atoms, 576 k-points): 15 s (bands at 600 k-points) and 20 s (bands at 1,520 k-points) on 16 vCPUs (AMD EPYC).", "BoltzTraP2, band interpolation and Boltzmann transport, 4 runs (6 atoms, 4 bands): from 4 s (105 irreducible k-points) to 19 s (1,520 irreducible k-points) on 4 vCPUs (AMD EPYC), summing to 35 s.", "Together these used 22 vCPU-minutes."]}}